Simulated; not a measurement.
{"formula": "NiF2", "space_group": "Pa-3", "property": "refractive index and optical absorption", "method": {"name": "r²SCAN+U by independent particles, moved to HSE06's gap, without excitons, local fields, phonons or spin–orbit coupling", "program": "dft", "known_error": "We have no test on magnets, and in our tests on 54 other crystals with direct gaps over 1.2 eV, it missed the refractive index measured below the gap by 3% on average."}, "notes": ["In a magnet one shift for all transitions is crude, and those within an ion's own shell, which colour many such crystals, are missing. Its magnetic order, with its orbitals, has less symmetry than the given structure, and so adds to any difference between polarisations. Domains, or warmth, would average that part out.", "The onsets share the error of HSE06's gap. In our tests on 44 magnetic insulators of 3d metals, HSE06 missed the measured gap, mostly an edge of absorption, by 0.7 eV on average, and was usually too wide.", "The remaining notes are on the crystal's structure and ground state.", "In our tests on five chlorides and bromides, the gap in r²SCAN with a U was up to 1.5 eV too narrow. We have tested no fluoride, whose gap may be several eV too narrow.", "r²SCAN+U can choose the wrong magnetic order, or give one to a crystal that really has none."], "caution": "The crystal's structure or ground state is in some doubt; see the notes after the results.", "values": {"refractive_index_at_long_wavelengths": 1.6, "electronic_permittivity": 2.56, "refractive_index_at_589_nm": 1.61, "abbe_number": 66, "onset_of_direct_absorption_at_1_per_μm_eV": 6.22, "onset_above_band_gap_eV": 0.31, "onset_of_direct_absorption_at_10_per_μm_eV": 6.51, "direct_absorption_at_589_nm_per_μm": 0, "efficiency_of_an_ideal_solar_cell_0.5_μm_thick_by_direct_absorption_percent": 0.0}, "measured": ["Measured on NiF2 (P42/mnm): refractive index 1.56."], "structure": {"cell": {"a": 4.956}, "sites": [["Ni", "4a", 0, 0, 0], ["F", "8c", 0.3442, 0.3442, 0.3442]], "relaxed_in": "r²SCAN+U (U = 2.4 eV on Ni)", "starting_structure": "a calculated one from the Alexandria database"}, "ground_state": {"method": "r²SCAN+U", "program": "dft", "energy_above_hull_meV_per_atom": 41, "magnetic_order": "antiferromagnetic"}, "notes_on_the_results": {"notes": ["Every transition is moved up by 1.25 eV, which makes the least direct gap 5.94 eV, as in HSE06. The band gap in HSE06 is 5.92 eV, and without phonons nothing is absorbed between the two.", "The transition across r²SCAN+U's least direct gap, at Γ, is forbidden or nearly so: its Kane energy 2|p|²/m is under 0.01 eV. The first transition at that point whose mean Kane energy is 1 eV or more lies 2.12 eV higher.", "The polarisations' onsets lie close together: their spread, from where one reaches 1 per μm to where all do, is 0.05 eV.", "Up to 13 eV, the mean ε₂, smoothed by 0.1 eV, has peaks of 1.2 at 7.4 eV and 2.0 at 9.0 eV.", "The remaining notes are on the crystal's structure and ground state.", "The crystal lies 41 meV per atom above another structure of this formula, a measured one (COD 2100985) in space group P4_2/mnm."]}, "run_times": {"this_property": ["HSE06 single point with band energies (12 atoms, 54 k-points, bands at 6 k-points, spin-polarised): 19 s on 16 vCPUs (AMD EPYC).", "r²SCAN+U single point with independent-particle optics (12 atoms, 432 k-points, 114 bands, k·p interpolation between the k-points, spin-polarised): 53 s on 16 vCPUs (AMD EPYC).", "r²SCAN+U single point with independent-particle optics (12 atoms, 432 k-points, 1 k-point for the optics, 41 empty bands, spin-polarised): 40 s on 16 vCPUs (AMD EPYC).", "Together these used 30 vCPU-minutes."]}}